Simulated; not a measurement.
{"formula": "HfAl2", "space_group": "P6_3/mmc", "property": "vacancy", "of": {"defect": "Hf vacancy", "charge": 0}, "method": {"name": "r²SCAN supercell, relaxed in a fixed cell", "program": "dft", "known_error": "In 25 pure metals the vacancy's energy was 0.3 eV from the measured one on average and up to 1.1 eV off; no alloy or metallic compound was checked, and of magnetic compounds only two oxides, whose O vacancies were 0.3 and 0.9 eV too high."}, "notes": ["It is in a supercell of 48 atoms that repeats every 10.1 Å.", "Its cell was run without spin, so no moment was looked for.", "In the compound the chemical potential of Hf is at most its element's, and wherever it is lower, the vacancy costs less by as much.", "The values leave out spin–orbit coupling."], "caution": "The crystal's structure or ground state is in some doubt; see the notes after the results.", "values": {"formation_energy_with_its_atom_put_in_its_element_eV": 3.08, "the_same_with_no_atom_moved_eV": 3.18, "element_as": "hcp Hf (space group P6_3/mmc)", "change_of_net_moment_muB": null}, "structure": {"cell": {"a": 5.232, "c": 8.645}, "sites": [["Hf", "4f", "1/3", "2/3", 0.0643], ["Al", "2a", 0, 0, 0], ["Al", "6h", 0.8292, 0.6584, 0.25]], "relaxed_in": "r²SCAN", "starting_structure": "a calculated one from the Materials Project"}, "ground_state": {"method": "r²SCAN", "program": "dft", "energy_above_hull_meV_per_atom": 0, "magnetic_order": "none"}, "notes_on_the_results": {"notes": ["Relaxing moves the nearest atoms: 12 Al by 0.04 Å outwards; 4 Hf by 0.05 Å inwards on average.", "A learned potential (PET-OMat) gave DFT its first guess, and found no other low minimum by pushing the atoms around this vacancy.", "The remaining notes are on the crystal's structure and ground state.", "Learned potentials relaxed some other structures of this formula and put them higher, and DFT didn't calculate them, so one may still be lower."]}, "run_times": {"this_property": ["The learned potential PET-OMat, relaxations of a supercell with a vacancy (47 atoms, 1 defect position): 34 s on 16 vCPUs (AMD EPYC).", "r²SCAN relaxation in a fixed cell, 2 runs (3×3×3 k-mesh, 4 steps): 30 s (48 atoms) and 35 s (47 atoms) on 16 vCPUs (AMD EPYC).", "r²SCAN single point, 2 runs (12 atoms): 11 s (108 k-points) and 39 s (864 k-points) on 4 vCPUs (AMD EPYC).", "r²SCAN single point, 2 runs (47 atoms): 15 s (3×3×3 k-mesh) and 2.0 min (6×6×6 k-mesh) on 16 vCPUs (AMD EPYC).", "Together these used 66 vCPU-minutes.", "Its runs, timed or not, include those on the perfect crystal, but not any shared ones behind its element's energy."]}}